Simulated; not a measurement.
{"material": "amorphous SiO₂/largely crystalline HfO₂ with an oxide layer of Tm", "family": "dipole layers between amorphous silica and largely crystalline hafnia", "design": {"dopant": "Tm", "codopant": null, "share": 50}, "added_cations_1e14_per_cm2": {"Tm": 7.26}, "method": "Learned potentials made this structure. NEP89 quenched the two films, and PET-MAD relaxed them, and then, with every mass set to 25 u, melted the middle of the stack at 5000 K, held it at 3200 K for 4.5 ps, cooled it to 1400 K in 9 ps and then to 100 K, and relaxed it. r²SCAN in our DFT code at 500 eV (PAW, Γ point, dipole correction) then relaxed it for up to 12 steps, towards 0.12 eV/Å. Atoms tagged 0 stayed where the potentials put them, and those tagged 2 moved as one body. The undoped stacks' and crystalline oxides' values were calculated beforehand in our DFT code, with the same PAW files. A threshold shift is the vacuum step of a blank, which is the same stack with a layer of HfO₂, less this stack's. The learned potential is poor for open 4f shells, so it melted Lu in place of Tm, and only the DFT relaxation tells the two apart. There Tm is trivalent, with its 4f electrons held in the core, so their levels are left out of the gap.", "check_against_measurements": "This method missed its check: for six elements, differences between mean shifts were 0.32 V off, where 0.25 was allowed and predicting no change gives 0.44. That supports a large change's direction, and not its size. The other quantities are unchecked. No measured shift was compared for Tm.", "limits": "There is no silicon channel, gate metal or fixed charge, and the layer was put at the interface by hand. The potentials have no explicit long-range electrostatics. PET-MAD's energies favour large dipoles more than r²SCAN's do, so it probably exaggerates differences between layers. The slab's free faces can set its gap. The melt's height is fixed by an assumed volume for each oxide, which the added thickness mostly repeats.", "note": "This is one small glass. Its step scatters from glass to glass by 0.6 to 1.2 V, depending on the layer, so only the mean of many is a prediction. A state's shares are as our DFT code divides it among the atoms, and another division would give other shares.", "caution": "Some of these results are doubtful; see the notes after them.", "zero_of_the_shifts": "The blank only adds HfO₂ to HfO₂, which should shift nothing, yet its vacuum step lies 0.26 ± 0.05 V from that of the stack with no layer, for an unknown cause. So the zero of these shifts is unsure by about that much, and those from the blank were mostly more negative than the measured ones.", "threshold_shift_of_all_cells_V": {"mean": -0.266, "standard_error": 0.083, "cells": 126, "mean_from_the_stack_with_no_layer": -0.01}, "r2SCAN": {"vacuum_step_hafnia_less_silica_eV": -1.039, "slab_gap_eV": 4.048, "highest_filled_state_shares": {"Si": 0.0, "O": 0.95, "Hf": 0.05, "Tm": 0.0}, "lowest_empty_state_shares": {"Si": 0.0, "O": 0.38, "Hf": 0.6, "Tm": 0.01}, "threshold_shift_V": -0.209, "largest_force_left_eV_per_angstrom": 0.954, "dopants": {"Tm": {"effective_coordination_number": 4.99, "oxygen_bond_angstrom": 2.195, "share_of_its_oxygens_on_Si": 0.19, "share_of_its_oxygens_on_Hf": 0.84}}, "Si_O_Si_bridges": 45, "oxygens_on_one_Si": 6, "O_O_bonds": 0}, "structure_from_the_learned_potentials": {"cell_angstrom": [10.5, 10.5, 29.0], "elements": "Si O O O O O O Si O Si O O Si O Si Si O O O O O O O Si O Si Si Si O Si O O Si O Si O O O Si Si O O O O O O Si Si O O O O O O Si Si O O O O O Si Si O O O O Si O Si O Si Hf O O Hf O O Hf Hf Hf O O Hf O O Hf O O O O O O Hf Hf O O Hf O O O O O O O O Hf O O Hf O O Hf Hf O O Hf O O O O O O Hf O Hf O O O Hf O O O Hf Hf Hf Hf O O O O O Hf Hf O O O O O Tm O Tm O Tm Tm O Tm O O Tm Tm O O Tm", "tags": "11101010101011101001100101010110001111101001011000011100110100110100000121111222111222112121221211121112111222122122121122212111121221212121222211111111111111111111", "positions_angstrom": [[5.436, 4.482, 12.519], [2.77, 9.411, 11.64], [6.562, 5.606, 12.196], [4.388, 4.452, 6.074], [9.068, 4.929, 12.893], [7.135, 4.186, 6.007], [2.867, 2.421, 12.314], [8.097, 5.47, 6.383], [1.043, 0.499, 10.629], [2.338, 1.19, 5.819], [6.588, 1.229, 9.801], [5.652, 2.505, 7.452], [5.265, 7.388, 9.658], [6.769, 6.733, 9.826], [0.18, 1.852, 10.493], [0.326, 8.301, 8.444], [8.722, 7.168, 11.734], [5.387, 7.601, 8.052], [7.51, 8.94, 6.985], [8.884, 1.277, 14.961], [4.08, 5.355, 12.699], [2.685, 3.723, 7.787], [7.8, 0.941, 7.576], [8.123, 5.633, 11.781], [9.202, 10.196, 5.43], [7.813, 0.872, 10.847], [0.176, 9.542, 5.761], [1.698, 3.56, 12.298], [9.549, 5.746, 5.682], [4.023, 2.165, 11.173], [0.307, 2.758, 11.872], [5.148, 8.707, 5.79], [6.307, 1.23, 8.223], [0.181, 9.492, 7.376], [1.374, 9.444, 10.884], [2.186, 4.576, 11.106], [9.48, 8.194, 9.365], [4.044, 6.455, 10.263], [7.327, 5.366, 9.099], [5.132, 10.328, 6.046], [5.119, 3.369, 11.344], [1.743, 5.409, 5.846], [5.978, 4.854, 8.288], [1.98, 6.904, 12.105], [0.517, 6.892, 7.653], [3.424, 2.051, 9.654], [3.076, 5.92, 11.503], [0.481, 6.482, 6.079], [0.49, 7.967, 5.294], [2.345, 2.781, 5.361], [3.814, 0.568, 5.501], [8.064, 9.739, 10.986], [1.528, 8.646, 9.472], [9.155, 1.513, 10.184], [2.765, 4.144, 6.216], [6.256, 7.944, 6.721], [8.134, 4.75, 10.385], [5.116, 8.799, 10.457], [8.501, 5.274, 7.958], [4.656, 0.723, 11.513], [6.557, 0.323, 5.384], [7.849, 10.387, 6.314], [4.363, 9.64, 11.632], [0.044, 8.894, 11.678], [1.267, 0.123, 5.189], [0.862, 2.641, 9.276], [5.297, 0.058, 7.672], [2.272, 2.344, 8.532], [1.971, 1.234, 7.402], [5.749, 4.013, 6.898], [7.004, 6.656, 6.103], [9.128, 8.521, 10.913], [9.985, 2.075, 23.376], [2.242, 0.125, 20.116], [7.535, 7.455, 20.186], [0.634, 7.587, 16.536], [5.918, 1.142, 15.219], [3.587, 3.824, 23.802], [2.145, 7.323, 22.281], [4.736, 5.572, 23.368], [9.329, 4.451, 16.907], [7.747, 10.362, 17.204], [3.75, 3.752, 15.965], [9.983, 5.575, 23.384], [5.985, 5.573, 21.784], [6.027, 0.322, 23.75], [5.924, 2.219, 19.566], [1.93, 3.918, 20.175], [8.835, 7.326, 23.811], [8.976, 2.272, 17.845], [8.839, 0.331, 23.81], [6.095, 2.679, 17.509], [8.836, 3.823, 23.806], [4.734, 9.07, 23.374], [0.904, 8.948, 19.648], [0.735, 9.068, 21.799], [5.955, 8.357, 18.061], [1.991, 4.722, 15.766], [10.245, 7.332, 19.294], [0.778, 3.826, 23.749], [2.402, 1.734, 17.526], [9.805, 10.334, 19.612], [7.57, 3.492, 20.099], [3.263, 9.071, 21.987], [1.652, 5.692, 17.592], [9.017, 8.008, 17.006], [5.466, 9.74, 14.848], [8.514, 2.076, 21.987], [0.779, 0.325, 23.749], [7.4, 7.325, 22.277], [7.941, 3.627, 15.664], [3.587, 7.323, 23.801], [9.986, 9.074, 23.386], [1.121, 5.679, 19.522], [8.513, 9.077, 22.0], [3.259, 5.573, 21.985], [0.431, 1.538, 17.152], [0.742, 2.074, 21.793], [1.929, 8.627, 17.89], [7.427, 0.676, 20.054], [0.733, 5.578, 21.797], [3.266, 2.072, 21.992], [6.028, 3.83, 23.749], [2.628, 2.067, 19.533], [3.588, 0.321, 23.805], [7.009, 7.386, 16.724], [9.894, 4.684, 18.884], [0.249, 10.204, 16.604], [4.88, 9.214, 13.092], [7.401, 0.326, 22.282], [0.573, 2.025, 19.105], [8.512, 5.576, 21.996], [6.027, 7.319, 23.745], [7.567, 1.616, 16.437], [7.398, 3.826, 22.277], [9.27, 1.808, 19.882], [4.734, 2.073, 23.381], [7.093, 8.7, 15.106], [5.988, 2.079, 21.798], [4.611, 0.756, 18.782], [0.777, 7.325, 23.759], [5.988, 9.069, 21.792], [2.149, 3.823, 22.276], [2.15, 0.322, 22.278], [7.592, 5.527, 17.535], [0.017, 8.234, 14.71], [6.069, 3.742, 13.817], [10.16, 5.794, 15.791], [2.167, 7.349, 20.194], [8.14, 5.601, 19.629], [4.302, 3.198, 19.619], [9.091, 9.616, 15.41], [0.48, 3.311, 16.189], [4.314, 1.66, 16.704], [7.969, 9.23, 19.107], [1.437, 4.347, 13.704], [4.014, 9.248, 18.296], [4.131, 9.953, 16.294], [7.593, 1.535, 12.27], [0.47, 6.532, 13.504], [5.836, 4.421, 15.855], [1.972, 6.627, 15.194], [5.658, 6.419, 15.735], [8.299, 2.961, 13.572]]}, "structure_after_r2SCAN": {"cell_angstrom": [10.5, 10.5, 29.0], "elements": "Si O O O O O O Si O Si O O Si O Si Si O O O O O O O Si O Si Si Si O Si O O Si O Si O O O Si Si O O O O O O Si Si O O O O O O Si Si O O O O O Si Si O O O O Si O Si O Si Hf O O Hf O O Hf Hf Hf O O Hf O O Hf O O O O O O Hf Hf O O Hf O O O O O O O O Hf O O Hf O O Hf Hf O O Hf O O O O O O Hf O Hf O O O Hf O O O Hf Hf Hf Hf O O O O O Hf Hf O O O O O Tm O Tm O Tm Tm O Tm O O Tm Tm O O Tm", "tags": "11101010101011101001100101010110001111101001011000011100110100110100000121111222111222112121221211121112111222122122121122212111121221212121222211111111111111111111", "positions_angstrom": [[5.481, 4.336, 12.485], [2.735, 9.367, 11.66], [6.598, 5.488, 12.206], [4.388, 4.452, 6.074], [9.153, 4.86, 12.841], [7.135, 4.186, 6.007], [2.875, 2.27, 12.252], [8.097, 5.47, 6.383], [1.07, 0.442, 10.554], [2.338, 1.19, 5.819], [6.598, 1.214, 9.804], [5.652, 2.505, 7.452], [5.24, 7.312, 9.636], [6.755, 6.694, 9.831], [0.172, 1.76, 10.427], [0.326, 8.301, 8.444], [8.693, 7.106, 11.69], [5.387, 7.601, 8.052], [7.51, 8.94, 6.985], [9.229, 0.961, 15.005], [4.11, 5.202, 12.649], [2.685, 3.723, 7.787], [7.8, 0.941, 7.576], [8.147, 5.553, 11.775], [9.202, 10.196, 5.43], [7.835, 0.81, 10.818], [0.176, 9.542, 5.761], [1.716, 3.405, 12.242], [9.549, 5.746, 5.682], [4.055, 2.069, 11.121], [0.279, 2.615, 11.858], [5.148, 8.707, 5.79], [6.307, 1.23, 8.223], [0.181, 9.492, 7.376], [1.361, 9.392, 10.871], [2.18, 4.454, 11.083], [9.47, 8.185, 9.346], [4.049, 6.341, 10.229], [7.332, 5.342, 9.103], [5.132, 10.328, 6.046], [5.138, 3.274, 11.258], [1.743, 5.409, 5.846], [5.978, 4.854, 8.288], [2.023, 6.774, 12.106], [0.517, 6.892, 7.653], [3.438, 1.985, 9.61], [3.104, 5.79, 11.482], [0.481, 6.482, 6.079], [0.49, 7.967, 5.294], [2.345, 2.781, 5.361], [3.814, 0.568, 5.501], [8.02, 9.673, 10.989], [1.541, 8.59, 9.466], [9.168, 1.39, 10.086], [2.765, 4.144, 6.216], [6.256, 7.944, 6.721], [8.151, 4.699, 10.362], [5.038, 8.737, 10.369], [8.501, 5.274, 7.958], [4.676, 0.623, 11.465], [6.557, 0.323, 5.384], [7.849, 10.387, 6.314], [4.331, 9.552, 11.569], [0.017, 8.874, 11.647], [1.267, 0.123, 5.189], [0.862, 2.633, 9.279], [5.297, 0.058, 7.672], [2.272, 2.344, 8.532], [1.971, 1.234, 7.402], [5.749, 4.013, 6.898], [7.004, 6.656, 6.103], [9.105, 8.467, 10.9], [10.029, 1.575, 23.234], [2.336, -0.28, 19.984], [7.641, 6.958, 20.037], [0.652, 7.271, 16.595], [6.035, 0.804, 15.066], [3.631, 3.324, 23.661], [2.188, 6.823, 22.139], [4.779, 5.072, 23.227], [9.395, 4.139, 16.848], [7.82, 10.046, 17.058], [3.819, 3.394, 15.887], [10.027, 5.074, 23.243], [6.029, 5.073, 21.642], [6.071, -0.178, 23.608], [5.968, 1.681, 19.434], [1.939, 3.469, 20.016], [8.879, 6.826, 23.67], [9.02, 1.921, 17.754], [8.882, -0.169, 23.669], [6.162, 2.28, 17.391], [8.88, 3.323, 23.664], [4.778, 8.57, 23.233], [1.071, 8.584, 19.507], [0.778, 8.568, 21.658], [6.097, 7.935, 17.872], [2.066, 4.356, 15.736], [10.392, 7.15, 18.662], [0.822, 3.326, 23.607], [2.414, 1.33, 17.315], [9.901, 9.897, 19.607], [7.564, 2.962, 19.987], [3.306, 8.571, 21.845], [1.613, 5.137, 17.558], [8.921, 7.631, 16.788], [5.573, 9.418, 14.706], [8.558, 1.576, 21.845], [0.822, -0.175, 23.608], [7.444, 6.825, 22.136], [8.073, 3.288, 15.51], [3.63, 6.823, 23.66], [10.029, 8.574, 23.245], [1.03, 5.204, 19.442], [8.557, 8.577, 21.858], [3.303, 5.073, 21.844], [0.42, 1.14, 16.972], [0.785, 1.574, 21.652], [2.161, 8.192, 17.785], [7.481, 0.156, 19.89], [0.777, 5.078, 21.656], [3.309, 1.572, 21.851], [6.072, 3.33, 23.608], [2.66, 1.638, 19.336], [3.631, -0.179, 23.664], [7.026, 6.988, 16.468], [9.691, 4.454, 18.873], [0.241, 9.695, 16.77], [4.893, 9.038, 12.969], [7.445, -0.174, 22.141], [0.602, 1.592, 18.926], [8.556, 5.076, 21.855], [6.07, 6.819, 23.604], [7.655, 1.298, 16.298], [7.442, 3.326, 22.136], [9.314, 1.297, 19.769], [4.777, 1.573, 23.24], [7.185, 8.342, 14.878], [6.031, 1.579, 21.657], [4.62, 0.353, 18.574], [0.821, 6.825, 23.617], [6.032, 8.569, 21.651], [2.193, 3.322, 22.135], [2.194, -0.178, 22.137], [7.487, 5.112, 17.322], [0.155, 7.965, 14.705], [6.084, 3.516, 13.719], [10.123, 5.506, 15.714], [2.074, 6.841, 20.088], [7.72, 5.06, 19.446], [4.37, 2.73, 19.541], [9.15, 9.263, 15.314], [0.5, 3.002, 16.1], [4.368, 1.308, 16.532], [8.224, 8.67, 18.863], [1.428, 4.094, 13.675], [4.174, 8.831, 18.081], [4.22, 9.602, 16.112], [7.757, 1.488, 12.256], [0.55, 6.276, 13.541], [5.903, 4.082, 15.729], [2.003, 6.273, 15.253], [5.606, 6.076, 15.526], [8.795, 2.754, 13.507]]}, "notes_on_the_results": {"known_limit": "Where our DFT code holds a lanthanide's 4f shell in the core, it uses pslibrary's PAW files with an added f projector. That projector was set by agreement with VASP, so a repeat in VASP isn't wholly independent. "}, "run_times": ["melt and quench of 2 cells with the learned potential PET-MAD, 64 runs (164 atoms): 2,026 to 4,630 s each on 4 vCPUs (AMD EPYC, Intel Xeon).", "r²SCAN relaxation in our DFT code, 127 runs (164 atoms): 117 to 1,345 s each on 16 vCPUs (AMD EPYC, Intel Xeon).", "HSE06 single point in our DFT code, 4 runs (164 atoms): 503 to 930 s each on 16 vCPUs (AMD EPYC, Intel Xeon)."]}